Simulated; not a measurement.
{"formula": "K3Ta2AsS11", "space_group": "Cc", "property": "a calculation that gave no result", "of": "a U for most anions' p and metals' d shells, and the gap", "method": {"name": "ACBN0, starting from the crystal as relaxed in r²SCAN", "program": "Octopus 16.4", "in_general": "ACBN0 gives most anions' p shells and most metals' filled or filling d shells a U, from their Hartree–Fock energy, self-consistently in PBEsol without spin–orbit coupling. Its orbitals aren't orthogonalised, which can change gaps by 1 eV. A magnet starts from its ground state's order, and its orbitals' states aren't searched. On 67 crystals, four magnetic, our tests missed measured gaps by 0.5 eV on average, and by up to 2.4. Our own scripts read the gaps from them."}, "notes": ["Its times may leave out other runs that it had begun."], "structure": {"cell": {"a": 14.444, "b": 12.679, "c": 9.607, "beta": 99.81}, "sites": [["K", "4a", 0, 0.0661, 0], ["K", "4a", 0.1236, 0.413, 0.7592], ["K", "4a", 0.2455, 0.0709, 0.6598], ["Ta", "4a", 0.1998, 0.23, 0.2801], ["Ta", "4a", 0.3892, 0.2914, 0.098], ["As", "4a", 0.4626, 0.1496, 0.8344], ["S", "4a", 0.0368, 0.1667, 0.6865], ["S", "4a", 0.0974, 0.3024, 0.0721], ["S", "4a", 0.1176, 0.3488, 0.4263], ["S", "4a", 0.1327, 0.0803, 0.3324], ["S", "4a", 0.2048, 0.2047, 0.0263], ["S", "4a", 0.3028, 0.4562, 0.0386], ["S", "4a", 0.3077, 0.4066, 0.2444], ["S", "4a", 0.3315, 0.2506, 0.4795], ["S", "4a", 0.3668, 0.1666, 0.3103], ["S", "4a", 0.4001, 0.3104, 0.844], ["S", "4a", 0.4066, 0.0993, 0.0324]], "relaxed_in": "r²SCAN", "starting_structure": "a measured one from the Crystallography Open Database"}, "notes_on_the_results": {"notes": ["The calculation was stopped at our limit on time or memory, which doesn't show that ACBN0 fails here."]}, "run_times": {"this_calculation": ["Octopus, PBEsol ACBN0 self-consistent DFT+U ground state, unfinished (34 atoms, 2×2×2 k-mesh, 58×58×58 real-space grid): 5.8 h on 32 vCPUs (Intel Xeon)."]}}